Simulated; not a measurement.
{"formula": "SrBiF5", "space_group": "C2/c", "property": "spin–orbit splittings at the band edges", "method": {"name": "r²SCAN with spin–orbit coupling", "program": "dft", "known_error": "In our tests on 11 semiconductors with no atom heavier than tellurium, r²SCAN's split-off energies were typically 5% under the measured ones (in Carrier and Wei, arXiv:cond-mat/0403409), while its gaps are usually too narrow, and its spin splittings have had only one test against measurement (Sakano et al., arXiv:1205.3005)."}, "notes": ["The bands, and so the gap, were made self-consistent with spin–orbit coupling, with no atom moved.", "The crystal has an inversion, which with time reversal keeps every level twofold, so no band's spins are split.", "Coordinates of k are in the reciprocal axes of the conventional cell.", "The remaining notes are on the crystal's structure and ground state.", "Without spin–orbit coupling, the gap in r²SCAN of a compound of Pb, Bi or Po can be far wider than the real one, as it is in PbTe and Bi₂Te₃.", "With spin–orbit coupling a gap in r²SCAN is usually too narrow, so it needn't be nearer the real one than the gap without."], "values": {"r²SCAN_gap_without_the_coupling_eV": 5.16, "r²SCAN_gap_with_the_coupling_eV": 4.31, "valence_top_at": "near k = (0.5, 0.17, 0)", "conduction_bottom_at": "near k = (0.46, 0, −0.02)", "valence_spin_splitting_meV": 0, "valence_spin_splitting_coefficient_α_eV_Å": 0, "conduction_spin_splitting_meV": 0, "conduction_spin_splitting_coefficient_α_eV_Å": 0}, "structure": {"cell": {"a": 4.363, "b": 16.026, "c": 5.783, "beta": 92.67}, "sites": [["Sr", "4e", 0, 0.179, 0.25], ["Bi", "4e", 0, 0.4225, 0.25], ["F", "4e", 0, 0.8689, 0.25], ["F", "8f", 0.0069, 0.3076, 0.9949], ["F", "8f", 0.2439, 0.4582, 0.6082]], "relaxed_in": "r²SCAN", "starting_structure": "a calculated one, made by putting other elements into a structure from the Materials Project or the Crystallography Open Database and relaxing it with the learned potential PET-OMat"}, "ground_state": {"method": "r²SCAN", "program": "dft", "energy_above_hull_meV_per_atom": 21, "magnetic_order": "none"}, "notes_on_the_results": {"notes": ["Without the coupling, neither edge is a threefold level that lies clear of the other bands, so no split-off energy is given."]}, "run_times": {"this_property": ["r²SCAN+SOC single point with band energies (14 atoms, 48 k-points, with a search for the band edges over many further k-points): 12 s on 16 vCPUs (AMD EPYC)."]}}